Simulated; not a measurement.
{"series": "Ions by the loss of Br from SiHₙBrI, in the gas", "what_changes": "the number of H ligands, n", "about": "These values are gathered from the members' own records, and the series may have further members that aren't given here. A pair of members is compared in the methods that have both. The methods disagree on it if two put it in opposite orders, each by more than any stated margin, and it's otherwise too close to tell if one is within that margin. Signs are counted likewise. A percentage is null where the mean size is within the margin. Agreement between methods doesn't show that they're right.", "quantities": [{"quantity": "the threshold at 0 K of dissociative attachment, with the electron on what is lost, in eV", "methods_and_checks": ["A threshold is the least energy that an electron has to bring for the parts at rest, with no barrier or resonance calculated, and a negative one means that the step gives out energy. Single points in PySCF, in a triple-zeta basis with diffuse functions (quadruple zeta for CCSD(T)), on ωB97X-D3(BJ) structures, with a shared spin–orbit shift and, unless the value is vertical, zero-point energy. A member may never have been made. Each ion has the lowest form that any start reached. Other isomers weren't searched for, and may lie lower. Thresholds of attachment aren't checked against measurements."], "members": [{"member": "e⁻ + SiBrI → SiI + Br⁻", "ωB97M-V": 0.39, "PBE0-D3(BJ)": 0.35, "r²SCAN-D4": 0.31, "B2GP-PLYP-D3(BJ)": 0.34, "CCSD(T)": 0.27}, {"member": "e⁻ + SiHBrI → SiHI + Br⁻", "ωB97M-V": -0.76, "PBE0-D3(BJ)": -0.43, "r²SCAN-D4": -0.36, "B2GP-PLYP-D3(BJ)": -0.56, "CCSD(T)": -0.7}, {"member": "e⁻ + SiH2BrI → SiH2I + Br⁻", "ωB97M-V": 0.61, "PBE0-D3(BJ)": 0.53, "r²SCAN-D4": 0.45, "B2GP-PLYP-D3(BJ)": 0.58, "CCSD(T)": 0.56}], "agreement": {"margin": 0.05, "all methods": {"on_each_member's_sign": {"agree": 3, "disagree": 0}, "on_each_pair's_order": {"agree": 3, "disagree": 0}}, "PBE0-D3(BJ) against ωB97M-V": {"on_each_member's_sign": {"agree": 3, "disagree": 0}, "on_each_pair's_order": {"agree": 3, "disagree": 0}, "mean_difference": 0.07, "mean_absolute_difference_as_percent_of_the_mean_size": 25.6, "mean_absolute_difference_in_changes_between_members_as_percent_of_their_mean_size": 29.9}, "r²SCAN-D4 against ωB97M-V": {"on_each_member's_sign": {"agree": 3, "disagree": 0}, "on_each_pair's_order": {"agree": 3, "disagree": 0}, "mean_difference": 0.0533, "mean_absolute_difference_as_percent_of_the_mean_size": 36.4, "mean_absolute_difference_in_changes_between_members_as_percent_of_their_mean_size": 40.9}, "B2GP-PLYP-D3(BJ) against ωB97M-V": {"on_each_member's_sign": {"agree": 3, "disagree": 0}, "on_each_pair's_order": {"agree": 3, "disagree": 0}, "mean_difference": 0.04, "mean_absolute_difference_as_percent_of_the_mean_size": 15.9, "mean_absolute_difference_in_changes_between_members_as_percent_of_their_mean_size": 18.2}, "CCSD(T) against ωB97M-V": {"on_each_member's_sign": {"agree": 3, "disagree": 0}, "on_each_pair's_order": {"agree": 3, "disagree": 0}, "mean_difference": -0.0367, "mean_absolute_difference_as_percent_of_the_mean_size": 13.1, "mean_absolute_difference_in_changes_between_members_as_percent_of_their_mean_size": 13.1}}}, {"quantity": "the threshold at 0 K of dissociative ionisation, in eV", "methods_and_checks": ["A threshold is the least energy that an electron has to bring for the parts at rest, with no barrier or resonance calculated, and a negative one means that the step gives out energy. Single points in PySCF, in a triple-zeta basis with diffuse functions (quadruple zeta for CCSD(T)), on ωB97X-D3(BJ) structures, with a shared spin–orbit shift and, unless the value is vertical, zero-point energy. A member may never have been made. Each ion has the lowest form that any start reached. Other isomers weren't searched for, and may lie lower. The check that follows covers only the members that are marked as within it. On 16 measured thresholds of dissociative ionisation (of halomethanes, three hydrides and three carbonyls), ωB97M-V is off by a mean of 0.25 eV (2.1%), which passes the limit of 3% that was set beforehand, as do its trends."], "members": [{"member": "e⁻ + SiBrI → SiI⁺ + Br + 2 e⁻", "ωB97M-V": 10.7, "PBE0-D3(BJ)": 10.94, "r²SCAN-D4": 10.99, "B2GP-PLYP-D3(BJ)": 10.73, "CCSD(T)": 10.71}, {"member": "e⁻ + SiHBrI → SiHI⁺ + Br + 2 e⁻", "ωB97M-V": 11.28, "PBE0-D3(BJ)": 11.47, "r²SCAN-D4": 11.51, "B2GP-PLYP-D3(BJ)": 11.32, "CCSD(T)": 11.33}, {"member": "e⁻ + SiH2BrI → SiH2I⁺ + Br + 2 e⁻", "ωB97M-V": 11.41, "PBE0-D3(BJ)": 11.53, "r²SCAN-D4": 11.57, "B2GP-PLYP-D3(BJ)": 11.38, "CCSD(T)": 11.43}], "agreement": {"margin": 0.05, "all methods": {"on_each_member's_sign": {"agree": 3, "disagree": 0}, "on_each_pair's_order": {"agree": 3, "disagree": 0}}, "PBE0-D3(BJ) against ωB97M-V": {"on_each_member's_sign": {"agree": 3, "disagree": 0}, "on_each_pair's_order": {"agree": 3, "disagree": 0}, "mean_difference": 0.183, "mean_absolute_difference_as_percent_of_the_mean_size": 1.6, "mean_absolute_difference_in_changes_between_members_as_percent_of_their_mean_size": 16.9}, "r²SCAN-D4 against ωB97M-V": {"on_each_member's_sign": {"agree": 3, "disagree": 0}, "on_each_pair's_order": {"agree": 3, "disagree": 0}, "mean_difference": 0.227, "mean_absolute_difference_as_percent_of_the_mean_size": 2.0, "mean_absolute_difference_in_changes_between_members_as_percent_of_their_mean_size": 18.3}, "B2GP-PLYP-D3(BJ) against ωB97M-V": {"on_each_member's_sign": {"agree": 3, "disagree": 0}, "on_each_pair's_order": {"agree": 3, "disagree": 0}, "mean_difference": 0.0133, "mean_absolute_difference_as_percent_of_the_mean_size": 0.3, "mean_absolute_difference_in_changes_between_members_as_percent_of_their_mean_size": 9.9}, "CCSD(T) against ωB97M-V": {"on_each_member's_sign": {"agree": 3, "disagree": 0}, "on_each_pair's_order": {"agree": 3, "disagree": 0}, "mean_difference": 0.0267, "mean_absolute_difference_as_percent_of_the_mean_size": 0.2, "mean_absolute_difference_in_changes_between_members_as_percent_of_their_mean_size": 5.6}}}, {"quantity": "the threshold at 0 K of dissociative attachment, with the electron on what remains, in eV", "methods_and_checks": ["A threshold is the least energy that an electron has to bring for the parts at rest, with no barrier or resonance calculated, and a negative one means that the step gives out energy. Single points in PySCF, in a triple-zeta basis with diffuse functions (quadruple zeta for CCSD(T)), on ωB97X-D3(BJ) structures, with a shared spin–orbit shift and, unless the value is vertical, zero-point energy. A member may never have been made. Each ion has the lowest form that any start reached. Other isomers weren't searched for, and may lie lower. Thresholds of attachment aren't checked against measurements."], "members": [{"member": "e⁻ + SiBrI → SiI⁻ + Br", "ωB97M-V": 2.2, "PBE0-D3(BJ)": 2.04, "r²SCAN-D4": 2.01, "B2GP-PLYP-D3(BJ)": 2.13, "CCSD(T)": 2.02}, {"member": "e⁻ + SiHBrI → SiHI⁻ + Br", "ωB97M-V": 1.07, "PBE0-D3(BJ)": 1.24, "r²SCAN-D4": 1.29, "B2GP-PLYP-D3(BJ)": 1.23, "CCSD(T)": 1.07}, {"member": "e⁻ + SiH2BrI → SiH2I⁻ + Br", "ωB97M-V": 1.58, "PBE0-D3(BJ)": 1.72, "r²SCAN-D4": 1.77, "B2GP-PLYP-D3(BJ)": 1.75, "CCSD(T)": 1.64}], "agreement": {"margin": 0.05, "all methods": {"on_each_member's_sign": {"agree": 3, "disagree": 0}, "on_each_pair's_order": {"agree": 3, "disagree": 0}}, "PBE0-D3(BJ) against ωB97M-V": {"on_each_member's_sign": {"agree": 3, "disagree": 0}, "on_each_pair's_order": {"agree": 3, "disagree": 0}, "mean_difference": 0.05, "mean_absolute_difference_as_percent_of_the_mean_size": 9.7, "mean_absolute_difference_in_changes_between_members_as_percent_of_their_mean_size": 29.2}, "r²SCAN-D4 against ωB97M-V": {"on_each_member's_sign": {"agree": 3, "disagree": 0}, "on_each_pair's_order": {"agree": 3, "disagree": 0}, "mean_difference": 0.0733, "mean_absolute_difference_as_percent_of_the_mean_size": 12.4, "mean_absolute_difference_in_changes_between_members_as_percent_of_their_mean_size": 36.3}, "B2GP-PLYP-D3(BJ) against ωB97M-V": {"on_each_member's_sign": {"agree": 3, "disagree": 0}, "on_each_pair's_order": {"agree": 3, "disagree": 0}, "mean_difference": 0.0867, "mean_absolute_difference_as_percent_of_the_mean_size": 8.2, "mean_absolute_difference_in_changes_between_members_as_percent_of_their_mean_size": 21.2}, "CCSD(T) against ωB97M-V": {"on_each_member's_sign": {"agree": 3, "disagree": 0}, "on_each_pair's_order": {"agree": 3, "disagree": 0}, "mean_difference": -0.04, "mean_absolute_difference_as_percent_of_the_mean_size": 4.9, "mean_absolute_difference_in_changes_between_members_as_percent_of_their_mean_size": 21.2}}}]}